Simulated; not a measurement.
{"series": "the step H in the O vacancy + H on a nearby anion → the vacancy + H₂, in a cell of charge +2, at the O vacancy of amorphous Al₂O₃ in a stack of amorphous Al₂O₃ on bixbyite In₂O₃(001), by its depth at interface 1, bixbyite In₂O₃(001) under amorphous Al₂O₃", "what_changes": "its depth, and with it the local bonds and strain, which differ from site to site", "about": "These values are gathered from the members' own records, and the series may have further members that aren't given here. A pair of members is compared in the methods that have both. The methods disagree on it if two put it in opposite orders, each by more than any stated margin, and it's otherwise too close to tell if one is within that margin. Signs are counted likewise. A percentage is null where the mean size is within the margin. Agreement between methods doesn't show that they're right.", "quantities": [{"quantity": "the barrier from the start, in eV", "methods_and_checks": ["Plane-wave PAW DFT, with waves that fade out about a cutoff of 510 eV and end at 561, the one k-point (¼, ¼, ¼) and 0.01 eV of Gaussian smearing. A learned potential proposed each route, and r²SCAN and HSE06 each relaxed its ends and its elastic band, unless a member's note says otherwise. The other hybrids are single points on HSE06's path, and the other functionals on r²SCAN's. Each member has its own lowest route, so the partner atoms can differ, as well as what the series changes. A route has a start and an end. Each is this route's own local minimum, with the reactants or the products side by side, and their lowest form can lie well under it. Against 10 measured activation energies of H₂'s reaction with dangling bonds and of the H's loss, with zero-point terms, HSE06 was 0.35 eV off on average (16% of their size). That missed our marks, but beat predicting no change between like cases. The others' mean misses were: HISS 0.36 eV (17%), r²SCAN 0.39 eV (18%). At the Si and Ge of a channel, its barriers counted from H₂ in the gas were on average 0.33 eV too low (21%), and its energies to free an H atom 0.48 eV too high (18%). Some of the measured barriers count from H₂ dissolved in the oxide, which could move that first error by 0.1 eV (6%) either way. Those are all in Si, SiGe, SiC or SiO₂, and no other material's, passivant's or step's energy was checked. On amorphous Al₂O₃ on bixbyite In₂O₃(001): The disorder of so small a cell leaves a built-in field of about 0.5 V/nm in the film, in HSE06, which shifts its levels with depth."], "members": [{"member": "at a depth of 0.1 Å (O118, which was bonded to two Al and two In)", "note": "In HSE06 and r²SCAN the program warned that an end may lie above its minimum, which would make the barrier from it too low. In HSE06 and r²SCAN an atom over 5 Å away moves by over 0.4 Å between the ends, so the energies may include a change in the stack itself. In HSE06 the path from the start has to climb at least 0.95 eV out of a well past the top, which is more than its barrier. So no rate is given that way. In HSE06 the path passes a well of at least 0.95 eV, so it is more than one step, and only one of its tops was climbed. In HSE06 the path dips at least 0.95 eV under its end on that side of the top, so the barrier from that dip is higher. In r²SCAN the path from the start has to climb at least 0.84 eV out of a well past the top, which is more than its barrier. So no rate is given that way. In r²SCAN the path passes a well of at least 0.84 eV, so it is more than one step, and only one of its tops was climbed. In r²SCAN the path dips at least 0.84 eV under its end on that side of the top, so the barrier from that dip is higher. In r²SCAN another route's start, with the reactants placed otherwise, lies 1.79 eV under this one's, so the barrier from there is that much higher.", "HSE06": 0.12, "HISS": 0.18, "r²SCAN": 0.1}, {"member": "at a depth of 1.2 Å (O193, which was bonded to two Al and one In)", "note": "In r²SCAN another route's start, with the reactants placed otherwise, lies 0.09 eV under this one's, so the barrier from there is that much higher. The two paths differ in whether Al156–O206 changes, so some of the functionals' spread may come from that.", "HSE06": 0.76, "HISS": 0.82, "r²SCAN": 0.63}, {"member": "at a depth of 1.9 Å (O203, which was bonded to three Al)", "HSE06": 1.62, "HISS": 1.88, "r²SCAN": 1.45}, {"member": "at a depth of 5.2 Å (O181, which was bonded to three Al)", "HSE06": 0.68, "HISS": 0.74, "r²SCAN": 0.61}], "agreement": {"margin": 0.05, "all methods": {"on_each_member's_sign": {"agree": 4, "disagree": 0}, "on_each_pair's_order": {"agree": 5, "disagree": 0, "too_close_to_tell": 1}}, "HISS against HSE06": {"on_each_member's_sign": {"agree": 4, "disagree": 0}, "on_each_pair's_order": {"agree": 6, "disagree": 0}, "mean_difference": 0.11, "mean_absolute_difference_as_percent_of_the_mean_size": 13.8, "mean_absolute_difference_in_changes_between_members_as_percent_of_their_mean_size": 13.1}, "r²SCAN against HSE06": {"on_each_member's_sign": {"agree": 4, "disagree": 0}, "on_each_pair's_order": {"agree": 5, "disagree": 0, "too_close_to_tell": 1}, "mean_difference": -0.0975, "mean_absolute_difference_as_percent_of_the_mean_size": 12.3, "mean_absolute_difference_in_changes_between_members_as_percent_of_their_mean_size": 11.1}}}, {"quantity": "the reverse barrier, in eV", "methods_and_checks": ["Plane-wave PAW DFT, with waves that fade out about a cutoff of 510 eV and end at 561, the one k-point (¼, ¼, ¼) and 0.01 eV of Gaussian smearing. A learned potential proposed each route, and r²SCAN and HSE06 each relaxed its ends and its elastic band, unless a member's note says otherwise. The other hybrids are single points on HSE06's path, and the other functionals on r²SCAN's. Each member has its own lowest route, so the partner atoms can differ, as well as what the series changes. A route has a start and an end. Each is this route's own local minimum, with the reactants or the products side by side, and their lowest form can lie well under it. Against 10 measured activation energies of H₂'s reaction with dangling bonds and of the H's loss, with zero-point terms, HSE06 was 0.35 eV off on average (16% of their size). That missed our marks, but beat predicting no change between like cases. The others' mean misses were: HISS 0.36 eV (17%), r²SCAN 0.39 eV (18%). At the Si and Ge of a channel, its barriers counted from H₂ in the gas were on average 0.33 eV too low (21%), and its energies to free an H atom 0.48 eV too high (18%). Some of the measured barriers count from H₂ dissolved in the oxide, which could move that first error by 0.1 eV (6%) either way. Those are all in Si, SiGe, SiC or SiO₂, and no other material's, passivant's or step's energy was checked. On amorphous Al₂O₃ on bixbyite In₂O₃(001): The disorder of so small a cell leaves a built-in field of about 0.5 V/nm in the film, in HSE06, which shifts its levels with depth."], "members": [{"member": "at a depth of 0.1 Å (O118, which was bonded to two Al and two In)", "note": "In HSE06 and r²SCAN the program warned that an end may lie above its minimum, which would make the barrier from it too low. In HSE06 and r²SCAN an atom over 5 Å away moves by over 0.4 Å between the ends, so the energies may include a change in the stack itself. In HSE06 the path from the start has to climb at least 0.95 eV out of a well past the top, which is more than its barrier. So no rate is given that way. In HSE06 the path passes a well of at least 0.95 eV, so it is more than one step, and only one of its tops was climbed. In HSE06 the path dips at least 0.95 eV under its end on that side of the top, so the barrier from that dip is higher. In r²SCAN the path from the start has to climb at least 0.84 eV out of a well past the top, which is more than its barrier. So no rate is given that way. In r²SCAN the path passes a well of at least 0.84 eV, so it is more than one step, and only one of its tops was climbed. In r²SCAN the path dips at least 0.84 eV under its end on that side of the top, so the barrier from that dip is higher. In r²SCAN another route's start, with the reactants placed otherwise, lies 1.79 eV under this one's, so the barrier from there is that much higher.", "HISS": 0.55, "r²SCAN": 0.27}, {"member": "at a depth of 1.2 Å (O193, which was bonded to two Al and one In)", "note": "In r²SCAN another route's start, with the reactants placed otherwise, lies 0.09 eV under this one's, so the barrier from there is that much higher. The two paths differ in whether Al156–O206 changes, so some of the functionals' spread may come from that.", "HSE06": 0.44, "HISS": 0.55, "r²SCAN": 0.4}, {"member": "at a depth of 1.9 Å (O203, which was bonded to three Al)", "HSE06": 0.62, "HISS": 0.71, "r²SCAN": 0.62}, {"member": "at a depth of 5.2 Å (O181, which was bonded to three Al)", "HISS": 0.4}]}, {"quantity": "the reaction energy, in eV", "methods_and_checks": ["Plane-wave PAW DFT, with waves that fade out about a cutoff of 510 eV and end at 561, the one k-point (¼, ¼, ¼) and 0.01 eV of Gaussian smearing. A learned potential proposed each route, and r²SCAN and HSE06 each relaxed its ends and its elastic band, unless a member's note says otherwise. The other hybrids are single points on HSE06's path, and the other functionals on r²SCAN's. Each member has its own lowest route, so the partner atoms can differ, as well as what the series changes. A route has a start and an end. Each is this route's own local minimum, with the reactants or the products side by side, and their lowest form can lie well under it. Against 10 measured activation energies of H₂'s reaction with dangling bonds and of the H's loss, with zero-point terms, HSE06 was 0.35 eV off on average (16% of their size). That missed our marks, but beat predicting no change between like cases. The others' mean misses were: HISS 0.36 eV (17%), r²SCAN 0.39 eV (18%). At the Si and Ge of a channel, its barriers counted from H₂ in the gas were on average 0.33 eV too low (21%), and its energies to free an H atom 0.48 eV too high (18%). Some of the measured barriers count from H₂ dissolved in the oxide, which could move that first error by 0.1 eV (6%) either way. Those are all in Si, SiGe, SiC or SiO₂, and no other material's, passivant's or step's energy was checked. On amorphous Al₂O₃ on bixbyite In₂O₃(001): The disorder of so small a cell leaves a built-in field of about 0.5 V/nm in the film, in HSE06, which shifts its levels with depth."], "members": [{"member": "at a depth of 0.1 Å (O118, which was bonded to two Al and two In)", "note": "In HSE06 and r²SCAN the program warned that an end may lie above its minimum, which would make the barrier from it too low. In HSE06 and r²SCAN an atom over 5 Å away moves by over 0.4 Å between the ends, so the energies may include a change in the stack itself. In HSE06 the path from the start has to climb at least 0.95 eV out of a well past the top, which is more than its barrier. So no rate is given that way. In HSE06 the path passes a well of at least 0.95 eV, so it is more than one step, and only one of its tops was climbed. In HSE06 the path dips at least 0.95 eV under its end on that side of the top, so the barrier from that dip is higher. In r²SCAN the path from the start has to climb at least 0.84 eV out of a well past the top, which is more than its barrier. So no rate is given that way. In r²SCAN the path passes a well of at least 0.84 eV, so it is more than one step, and only one of its tops was climbed. In r²SCAN the path dips at least 0.84 eV under its end on that side of the top, so the barrier from that dip is higher. In r²SCAN another route's start, with the reactants placed otherwise, lies 1.79 eV under this one's, so the barrier from there is that much higher.", "HSE06": -0.15, "HISS": -0.36, "r²SCAN": -0.17}, {"member": "at a depth of 1.2 Å (O193, which was bonded to two Al and one In)", "note": "In r²SCAN another route's start, with the reactants placed otherwise, lies 0.09 eV under this one's, so the barrier from there is that much higher. The two paths differ in whether Al156–O206 changes, so some of the functionals' spread may come from that.", "HSE06": 0.33, "HISS": 0.27, "r²SCAN": 0.23}, {"member": "at a depth of 1.9 Å (O203, which was bonded to three Al)", "HSE06": 0.99, "HISS": 1.17, "r²SCAN": 0.84}, {"member": "at a depth of 5.2 Å (O181, which was bonded to three Al)", "HSE06": 0.37, "HISS": 0.34}]}]}